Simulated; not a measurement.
{"formula": "NaAsF6", "space_group": "Fm-3m", "property": "dielectric response", "method": {"name": "r²SCAN perturbation theory, at 0 K", "program": "dft", "known_error": "In our tests against measurements, in r²SCAN, electronic permittivities of main-group and closed-shell compounds were typically 4% too high (65 crystals)."}, "notes": ["The indices and the reflectance, at normal incidence, hold well below the gap and above the vibrations, and the polarisability is by Clausius and Mossotti's relation.", "Tensors have x along a and y in the plane of a and b, and a Born tensor is that of the atom at its site's listed position, with a row for each direction of the field.", "The listed frequencies are harmonic, at Γ and transverse, with each degenerate set given once, and a negative one is imaginary. Stability away from Γ wasn't calculated.", "The remaining notes are on the crystal's structure and ground state.", "A real form can lie above another if it is made at high pressure or temperature. DFT can also misrank two forms, as r²SCAN puts rutile above anatase, and hcp Co above bcc.", "The gap of a halide in r²SCAN is typically 25 to 35% too narrow, by our tests."], "caution": "Some of these results are doubtful; see the notes after them.", "values": {"static_permittivity": null, "electronic_permittivity": 1.7, "ionic_permittivity": null, "refractive_index": 1.3, "principal_refractive_indices": [1.304, 1.304, 1.304], "birefringence": 0.0, "reflectance_below_the_gap": 0.017, "electronic_polarisability_Å3_per_formula_unit": 5.81, "static_permittivity_tensor": null, "electronic_permittivity_tensor": [[1.7, 0, 0], [0, 1.7, 0], [0, 0, 1.7]], "born_charges_e": [{"site": "Na", "mean": 1.17}, {"site": "As", "mean": 3.75}, {"site": "F", "mean": -0.82, "tensor": [[-1.33, 0, 0], [0, -0.57, 0], [0, 0, -0.57]]}], "infrared_active_frequencies_cm-1": [189, 381, 691], "permittivity_that_each_adds": null, "other_optical_frequencies_cm-1": [-39, 226, 352, 569, 694], "highest_polar_longitudinal_frequency_cm-1": 748}, "structure": {"cell": {"a": 8.009}, "sites": [["Na", "4a", 0, 0, 0], ["As", "4b", 0.5, 0.5, 0.5], ["F", "24e", 0.2833, 0, 0]], "relaxed_in": "r²SCAN", "starting_structure": "a calculated one from the Materials Project"}, "ground_state": {"method": "r²SCAN", "program": "dft", "energy_above_hull_meV_per_atom": 10, "magnetic_order": "none"}, "notes_on_the_results": {"notes": ["The static permittivity is too unsure to count as a result. A vibration at Γ is imaginary, at 39i cm⁻¹, so in r²SCAN the crystal would distort, unless zero-point motion or heat holds it. The ions' response holds only at a minimum. Moving the atoms along the vibration at 39i cm⁻¹ would lower the space group to I4/m, R-3 or C2/m, or further, depending on how its components are combined. As calculated, the static permittivity would be 3.20.", "The lowest optical vibration's kinetic energy is 100% F, and the highest one's 100% F.", "The structure's symmetry forbids piezoelectricity.", "The remaining notes are on the crystal's structure and ground state.", "The crystal lies 10 meV per atom above another structure of this formula, one from the Materials Project in space group R-3."]}, "run_times": {"this_property": ["r²SCAN DFPT Γ-point phonons, permittivity and Born charges with their ground state (8 atoms, 4×4×4 k-mesh, further k-points of its own for the field's response): 41 s on 4 vCPUs (Intel Xeon)."]}}